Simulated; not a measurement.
{"formula": "Nb2CAs", "space_group": "P6_3/mmc", "property": "surface energy and work function", "of": {"face": "(1 0 -1 1)", "terminations": ["Nb, with C at 1.20 Å beneath it as cut", "As, with Nb at 0.50 Å and C at 1.17 Å beneath it as cut"]}, "method": {"name": "r²SCAN on a slab", "program": "dft", "known_error": "In our r²SCAN tests, work functions were 0.2 eV too low on average and up to 0.7 (37 faces of 16 crystals), and five elements' mean surface energies within 21% of measurement; compounds' are untested."}, "notes": ["The surface stress is rough: in our test on one face of a metal, it went from 0.8 to 1.9 N/m with the mesh and the thickness.", "The cut isn't flat, but goes round some atoms.", "The cut breaks 29.4 Nb–Nb (2.96 to 3.34 Å), 12.2 Nb–As (2.67 Å) and 9.8 Nb–C (2.23 Å) bonds per nm², for the two new faces together.", "The slab's two sides differ, so its energy and stress are their means, and any pair of numbers is in the order of the terminations.", "The slab is bare and stoichiometric. A learned potential (PET-OMat) chose its cut and starting positions, from which r²SCAN relaxed it, with its middle held. A reconstruction may have been missed, and no other thickness was tried."], "values": {"mean_surface_energy_J_per_m2": 1.96, "work_function_eV": [3.41, 4.4], "mean_tensile_surface_stress_averaged_over_directions_N_per_m": 2.3, "outer_atoms_move_out_from_slab_middle_A": [{"Nb": -0.32}, {"As": 0.14}]}, "structure": {"cell": {"a": 3.344, "c": 11.877}, "sites": [["Nb", "4f", "1/3", "2/3", 0.5944], ["C", "2a", 0, 0, 0], ["As", "2c", "1/3", "2/3", 0.25]], "relaxed_in": "r²SCAN", "starting_structure": "a calculated one from the Materials Project", "slab": {"atoms": 32, "thickness_A": 11.3, "surface_cell": {"a": 3.34, "b": 12.34, "gamma": 82.2}}}, "ground_state": {"method": "r²SCAN", "program": "dft", "energy_above_hull_meV_per_atom": 0, "magnetic_order": "none"}, "run_times": {"this_property": ["The learned potential PET-OMat, first guess at the structure, which DFT may not use (8 atoms): 8 s on 4 vCPUs (AMD EPYC).", "The learned potential PET-OMat, screening and relaxations of candidate slabs, 3 runs (at most 112 atoms): from 22 s (1 face) to 3.0 min (13 faces) on 16 vCPUs (AMD EPYC), summing to 4.4 min.", "r²SCAN relaxation in a fixed cell, 3 runs (cell with vacuum): from 22 s (16 atoms, 77 k-points, 5 steps) to 1.9 min (32 atoms, 33 k-points, 6 steps) on 16 vCPUs (AMD EPYC), summing to 3.1 min.", "r²SCAN single point, 4 runs: from 18 s (16 atoms, 1,020 k-points) to 2.4 min (32 atoms, 85 k-points, cell with vacuum) on 16 vCPUs (AMD EPYC), summing to 4.1 min.", "r²SCAN single point, 2 runs (8 atoms): 52 s (1,955 k-points) and 93 s (2,040 k-points) on 4 vCPUs (AMD EPYC).", "Together these used 3.3 vCPU-hours.", "These runs were for 3 cuts of its faces together."]}}